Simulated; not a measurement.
{"formula": "MgAlBO4", "space_group": "Pnma", "property": "infrared spectrum", "method": {"name": "r²SCAN, from the harmonic vibrations at Γ and the Born charges", "program": "dft", "known_error": "In our tests of r²SCAN on 200 measured infrared and Raman lines of 41 crystals, half of the frequencies were within 1.6% and nine in ten within 7%, soft ones worst, but no intensity was compared with a measurement."}, "notes": ["By symmetry, the optical modes are 11Ag + 7B1g + 11B2g + 7B3g, seen in Raman spectra alone; 13B1u + 9B2u + 13B3u, seen in infrared spectra alone; and 10Au, seen in neither.", "The lines are at their harmonic, transverse frequencies. Stability away from Γ wasn't calculated. Intensities are areas, averaged over directions and for a mole of the formula as it's written. A relative one has the largest as 100, and is null where symmetry forbids the line. Brackets give the direction of the field that is absorbed. Only the main shares of the kinetic energy are given. A line with no motion named may still stretch bonds.", "The remaining notes are on the crystal's structure and ground state.", "The gap in r²SCAN is typically 20 to 30% too narrow, by our tests."], "structure": {"cell": {"a": 9.867, "b": 5.673, "c": 4.325}, "sites": [["Mg", "4c", 0.2243, 0.25, 0.4859], ["Al", "4a", 0, 0, 0], ["B", "4c", 0.4127, 0.25, 0.9086], ["O", "4c", 0.056, 0.25, 0.7561], ["O", "4c", 0.4193, 0.25, 0.2405], ["O", "8d", 0.1489, 0.5386, 0.2649]], "relaxed_in": "r²SCAN", "starting_structure": "a measured one from the Crystallography Open Database"}, "values": {"infrared_active_lines": 35, "strongest_line_cm-1": 922, "its_intensity_km_per_mol": 857, "total_intensity_km_per_mol": 5291, "highest_polar_longitudinal_frequency_cm-1": 1223, "lines": [{"frequency_cm-1": 136, "symmetry": "Au", "relative_intensity": null, "raman_active": false, "kinetic_energy": "O 54%, Al 32%", "motion": "shifts BO₄ groups"}, {"frequency_cm-1": 152, "symmetry": "B3u (∥ a)", "relative_intensity": 1, "raman_active": false, "kinetic_energy": "O 51%, Al 34%", "motion": "shifts BO₄ groups"}, {"frequency_cm-1": 224, "symmetry": "B1u (∥ c)", "relative_intensity": 0, "raman_active": false, "kinetic_energy": "O 55%, Al 29%", "motion": "shifts BO₄ groups"}, {"frequency_cm-1": 226, "symmetry": "B3g", "relative_intensity": null, "raman_active": true, "kinetic_energy": "Mg 68%, O 28%"}, {"frequency_cm-1": 233, "symmetry": "Ag", "relative_intensity": null, "raman_active": true, "kinetic_energy": "Mg 69%, O 28%"}, {"frequency_cm-1": 244, "symmetry": "Au", "relative_intensity": null, "raman_active": false, "kinetic_energy": "Al 83%", "motion": "stretches Al–O"}, {"frequency_cm-1": 256, "symmetry": "B2u (∥ b)", "relative_intensity": 12, "raman_active": false, "kinetic_energy": "Al 91%", "motion": "stretches Al–O"}, {"frequency_cm-1": 274, "symmetry": "Au", "relative_intensity": null, "raman_active": false, "kinetic_energy": "Al 50%, O 36%"}, {"frequency_cm-1": 274, "symmetry": "B2g", "relative_intensity": null, "raman_active": true, "kinetic_energy": "Mg 59%, O 30%"}, {"frequency_cm-1": 283, "symmetry": "B2u (∥ b)", "relative_intensity": 6, "raman_active": false, "kinetic_energy": "Al 36%, Mg 33%, O 31%"}, {"frequency_cm-1": 293, "symmetry": "Ag", "relative_intensity": null, "raman_active": true, "kinetic_energy": "Mg 61%, O 28%"}, {"frequency_cm-1": 297, "symmetry": "B1u (∥ c)", "relative_intensity": 1, "raman_active": false, "kinetic_energy": "Mg 75%, Al 20%"}, {"frequency_cm-1": 304, "symmetry": "B3u (∥ a)", "relative_intensity": 3, "raman_active": false, "kinetic_energy": "Mg 82%"}, {"frequency_cm-1": 318, "symmetry": "B1g", "relative_intensity": null, "raman_active": true, "kinetic_energy": "Mg 54%, O 38%"}, {"frequency_cm-1": 327, "symmetry": "B2u (∥ b)", "relative_intensity": 7, "raman_active": false, "kinetic_energy": "Al 35%, Mg 33%, O 28%"}, {"frequency_cm-1": 329, "symmetry": "B2g", "relative_intensity": null, "raman_active": true, "kinetic_energy": "Mg 51%, O 44%"}, {"frequency_cm-1": 334, "symmetry": "B1u (∥ c)", "relative_intensity": 3, "raman_active": false, "kinetic_energy": "Mg 74%"}, {"frequency_cm-1": 359, "symmetry": "Au", "relative_intensity": null, "raman_active": false, "kinetic_energy": "Mg 50%, O 35%"}, {"frequency_cm-1": 374, "symmetry": "Ag", "relative_intensity": null, "raman_active": true, "kinetic_energy": "O 76%, Mg 15%", "motion": "shifts BO₄ groups"}, {"frequency_cm-1": 381, "symmetry": "B3u (∥ a)", "relative_intensity": 54, "raman_active": false, "kinetic_energy": "Mg 61%, O 37%"}, {"frequency_cm-1": 382, "symmetry": "B3g", "relative_intensity": null, "raman_active": true, "kinetic_energy": "O 93%", "motion": "turns BO₄ groups"}, {"frequency_cm-1": 384, "symmetry": "B2g", "relative_intensity": null, "raman_active": true, "kinetic_energy": "O 89%", "motion": "shifts BO₄ groups"}, {"frequency_cm-1": 385, "symmetry": "B1g", "relative_intensity": null, "raman_active": true, "kinetic_energy": "O 68%, Mg 27%"}, {"frequency_cm-1": 400, "symmetry": "Ag", "relative_intensity": null, "raman_active": true, "kinetic_energy": "O 57%, Mg 39%"}, {"frequency_cm-1": 405, "symmetry": "B3g", "relative_intensity": null, "raman_active": true, "kinetic_energy": "O 74%, Mg 17%"}, {"frequency_cm-1": 411, "symmetry": "Ag", "relative_intensity": null, "raman_active": true, "kinetic_energy": "O 91%"}, {"frequency_cm-1": 415, "symmetry": "B1u (∥ c)", "relative_intensity": 39, "raman_active": false, "kinetic_energy": "O 44%, Al 31%, B 17%"}, {"frequency_cm-1": 416, "symmetry": "B1g", "relative_intensity": null, "raman_active": true, "kinetic_energy": "O 84%", "motion": "turns BO₄ groups"}, {"frequency_cm-1": 420, "symmetry": "B2g", "relative_intensity": null, "raman_active": true, "kinetic_energy": "O 74%, Mg 23%"}, {"frequency_cm-1": 423, "symmetry": "B3u (∥ a)", "relative_intensity": 2, "raman_active": false, "kinetic_energy": "Al 49%, O 20%, B 17%"}, {"frequency_cm-1": 455, "symmetry": "B2u (∥ b)", "relative_intensity": 6, "raman_active": false, "kinetic_energy": "O 73%, Al 19%", "motion": "turns BO₄ groups"}, {"frequency_cm-1": 456, "symmetry": "Au", "relative_intensity": null, "raman_active": false, "kinetic_energy": "O 65%, Mg 18%, Al 17%"}, {"frequency_cm-1": 466, "symmetry": "B1g", "relative_intensity": null, "raman_active": true, "kinetic_energy": "O 87%", "motion": "turns BO₄ groups"}, {"frequency_cm-1": 466, "symmetry": "B2g", "relative_intensity": null, "raman_active": true, "kinetic_energy": "O 75%, Mg 25%"}, {"frequency_cm-1": 471, "symmetry": "B3g", "relative_intensity": null, "raman_active": true, "kinetic_energy": "O 84%"}, {"frequency_cm-1": 476, "symmetry": "B3u (∥ a)", "relative_intensity": 4, "raman_active": false, "kinetic_energy": "Al 71%, O 24%", "motion": "stretches Al–O"}, {"frequency_cm-1": 481, "symmetry": "B1u (∥ c)", "relative_intensity": 60, "raman_active": false, "kinetic_energy": "Al 53%, O 40%"}, {"frequency_cm-1": 482, "symmetry": "Ag", "relative_intensity": null, "raman_active": true, "kinetic_energy": "O 78%, B 15%"}, {"frequency_cm-1": 482, "symmetry": "B3u (∥ a)", "relative_intensity": 11, "raman_active": false, "kinetic_energy": "O 82%, Al 15%", "motion": "bends BO₄ groups"}, {"frequency_cm-1": 487, "symmetry": "B1u (∥ c)", "relative_intensity": 2, "raman_active": false, "kinetic_energy": "O 61%, Al 28%"}, {"frequency_cm-1": 494, "symmetry": "B2g", "relative_intensity": null, "raman_active": true, "kinetic_energy": "O 53%, Mg 29%, B 18%"}, {"frequency_cm-1": 501, "symmetry": "B2u (∥ b)", "relative_intensity": 44, "raman_active": false, "kinetic_energy": "Al 51%, O 47%", "motion": "stretches Al–O"}, {"frequency_cm-1": 503, "symmetry": "Au", "relative_intensity": null, "raman_active": false, "kinetic_energy": "O 52%, Al 48%", "motion": "stretches Al–O"}, {"frequency_cm-1": 526, "symmetry": "B1g", "relative_intensity": null, "raman_active": true, "kinetic_energy": "O 99%", "motion": "bends BO₄ groups"}, {"frequency_cm-1": 544, "symmetry": "Au", "relative_intensity": null, "raman_active": false, "kinetic_energy": "O 68%, Al 27%", "motion": "stretches Al–O"}, {"frequency_cm-1": 547, "symmetry": "B1u (∥ c)", "relative_intensity": 1, "raman_active": false, "kinetic_energy": "O 93%"}, {"frequency_cm-1": 551, "symmetry": "B2u (∥ b)", "relative_intensity": 9, "raman_active": false, "kinetic_energy": "O 75%, Al 18%", "motion": "turns BO₄ groups"}, {"frequency_cm-1": 555, "symmetry": "B3g", "relative_intensity": null, "raman_active": true, "kinetic_energy": "O 99%", "motion": "bends BO₄ groups"}, {"frequency_cm-1": 567, "symmetry": "B3u (∥ a)", "relative_intensity": 0, "raman_active": false, "kinetic_energy": "O 86%"}, {"frequency_cm-1": 571, "symmetry": "Au", "relative_intensity": null, "raman_active": false, "kinetic_energy": "O 84%", "motion": "bends BO₄ groups"}, {"frequency_cm-1": 584, "symmetry": "B3u (∥ a)", "relative_intensity": 11, "raman_active": false, "kinetic_energy": "O 53%, Al 44%"}, {"frequency_cm-1": 584, "symmetry": "B2u (∥ b)", "relative_intensity": 5, "raman_active": false, "kinetic_energy": "O 90%", "motion": "bends BO₄ groups"}, {"frequency_cm-1": 605, "symmetry": "B1u (∥ c)", "relative_intensity": 5, "raman_active": false, "kinetic_energy": "O 67%, Al 16%", "motion": "bends BO₄ groups"}, {"frequency_cm-1": 609, "symmetry": "B2g", "relative_intensity": null, "raman_active": true, "kinetic_energy": "O 87%"}, {"frequency_cm-1": 610, "symmetry": "Ag", "relative_intensity": null, "raman_active": true, "kinetic_energy": "O 94%", "motion": "bends BO₄ groups"}, {"frequency_cm-1": 698, "symmetry": "B3u (∥ a)", "relative_intensity": 13, "raman_active": false, "kinetic_energy": "O 55%, Al 33%", "motion": "bends BO₄ groups"}, {"frequency_cm-1": 699, "symmetry": "B1u (∥ c)", "relative_intensity": 24, "raman_active": false, "kinetic_energy": "Al 63%, O 36%", "motion": "stretches Al–O"}, {"frequency_cm-1": 708, "symmetry": "B2u (∥ b)", "relative_intensity": 21, "raman_active": false, "kinetic_energy": "O 81%, Al 16%", "motion": "bends BO₄ groups"}, {"frequency_cm-1": 709, "symmetry": "B3g", "relative_intensity": null, "raman_active": true, "kinetic_energy": "O 99%", "motion": "bends BO₄ groups"}, {"frequency_cm-1": 711, "symmetry": "B1g", "relative_intensity": null, "raman_active": true, "kinetic_energy": "O 99%", "motion": "bends BO₄ groups"}, {"frequency_cm-1": 713, "symmetry": "Au", "relative_intensity": null, "raman_active": false, "kinetic_energy": "O 81%", "motion": "bends BO₄ groups"}, {"frequency_cm-1": 749, "symmetry": "Ag", "relative_intensity": null, "raman_active": true, "kinetic_energy": "O 62%, B 38%"}, {"frequency_cm-1": 778, "symmetry": "B1u (∥ c)", "relative_intensity": 7, "raman_active": false, "kinetic_energy": "O 90%", "motion": "bends BO₄ groups"}, {"frequency_cm-1": 783, "symmetry": "B2g", "relative_intensity": null, "raman_active": true, "kinetic_energy": "O 68%, B 32%"}, {"frequency_cm-1": 783, "symmetry": "B3u (∥ a)", "relative_intensity": 0, "raman_active": false, "kinetic_energy": "O 92%", "motion": "bends BO₄ groups"}, {"frequency_cm-1": 795, "symmetry": "Ag", "relative_intensity": null, "raman_active": true, "kinetic_energy": "O 90%", "motion": "bends BO₄ groups"}, {"frequency_cm-1": 803, "symmetry": "B3u (∥ a)", "relative_intensity": 17, "raman_active": false, "kinetic_energy": "O 77%", "motion": "stretches B–O"}, {"frequency_cm-1": 804, "symmetry": "B2g", "relative_intensity": null, "raman_active": true, "kinetic_energy": "O 89%", "motion": "bends BO₄ groups"}, {"frequency_cm-1": 815, "symmetry": "B1u (∥ c)", "relative_intensity": 0, "raman_active": false, "kinetic_energy": "O 91%", "motion": "stretches B–O symmetrically"}, {"frequency_cm-1": 864, "symmetry": "Ag", "relative_intensity": null, "raman_active": true, "kinetic_energy": "O 73%, B 26%", "motion": "stretches B–O"}, {"frequency_cm-1": 874, "symmetry": "B2g", "relative_intensity": null, "raman_active": true, "kinetic_energy": "O 70%, B 27%", "motion": "stretches B–O"}, {"frequency_cm-1": 901, "symmetry": "B3u (∥ a)", "relative_intensity": 47, "raman_active": false, "kinetic_energy": "O 42%, B 41%, Al 16%", "motion": "stretches B–O antisymmetrically"}, {"frequency_cm-1": 922, "symmetry": "B2u (∥ b)", "relative_intensity": 100, "raman_active": false, "kinetic_energy": "B 77%, O 18%", "motion": "stretches B–O antisymmetrically"}, {"frequency_cm-1": 946, "symmetry": "B3g", "relative_intensity": null, "raman_active": true, "kinetic_energy": "B 78%, O 22%", "motion": "stretches B–O antisymmetrically"}, {"frequency_cm-1": 981, "symmetry": "Au", "relative_intensity": null, "raman_active": false, "kinetic_energy": "B 73%, O 20%", "motion": "stretches B–O antisymmetrically"}, {"frequency_cm-1": 999, "symmetry": "B1g", "relative_intensity": null, "raman_active": true, "kinetic_energy": "B 74%, O 24%", "motion": "stretches B–O antisymmetrically"}, {"frequency_cm-1": 1003, "symmetry": "B1u (∥ c)", "relative_intensity": 17, "raman_active": false, "kinetic_energy": "B 54%, O 33%", "motion": "stretches B–O antisymmetrically"}, {"frequency_cm-1": 1045, "symmetry": "Ag", "relative_intensity": null, "raman_active": true, "kinetic_energy": "B 77%, O 22%", "motion": "stretches B–O antisymmetrically"}, {"frequency_cm-1": 1055, "symmetry": "B2g", "relative_intensity": null, "raman_active": true, "kinetic_energy": "B 78%, O 22%", "motion": "stretches B–O antisymmetrically"}, {"frequency_cm-1": 1083, "symmetry": "B1u (∥ c)", "relative_intensity": 80, "raman_active": false, "kinetic_energy": "B 74%, O 23%", "motion": "stretches B–O antisymmetrically"}, {"frequency_cm-1": 1089, "symmetry": "B3u (∥ a)", "relative_intensity": 4, "raman_active": false, "kinetic_energy": "B 79%, O 18%", "motion": "stretches B–O antisymmetrically"}]}, "ground_state": {"method": "r²SCAN", "program": "dft", "energy_above_hull_meV_per_atom": 0, "magnetic_order": "none"}, "notes_on_the_results": {"notes": ["The Born charges, as means over directions and each element's atoms, are 2.11 for Mg, 2.80 for Al, 2.27 for B and −1.80 for O."]}, "run_times": {"this_property": ["r²SCAN DFPT Γ-point phonons, permittivity and Born charges with their ground state (28 atoms, 40 k-points): 12 min on 4 vCPUs (Intel Xeon 6975P-C)."]}}